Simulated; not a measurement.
{"formula": "C8H20AuF6N4P", "space_group": "C2/m", "property": "Mössbauer parameters", "of": {"nucleus": "197Au"}, "method": {"name": "r²SCAN+rVV10", "program": "dft", "known_error": "Those of linear gold(I) were 11 to 38% too small, and those of square-planar gold(III) up to 1.9 mm/s off, most of all where the measured one is near zero."}, "notes": ["Spin–orbit coupling is left out, which can move the gradients at and beside Au. In our tests it moved some heavy elements' by next to nothing, and Bi's in Bi₂Se₃ by over half.", "The line was fitted to shifts from −1.47 to +2.45 mm/s, so one outside that range may be further off.", "The remaining notes are on the crystal's structure and ground state.", "In a crystal of molecules, the gap in r²SCAN+rVV10 was typically 35 to 45% narrower than by G₀W₀ in our tests."], "structure": {"cell": {"a": 12.133, "b": 6.965, "c": 8.543, "beta": 98.71}, "sites": [["N", "4i", 0.2128, 0, 0.2189], ["N", "4i", 0.2412, 0, 0.9623], ["H", "4i", 0.1139, 0, 0.768], ["H", "4i", 0.2039, 0, 0.4584], ["H", "4i", 0.2963, 0, 0.253], ["H", "4i", 0.4021, 0, 0.9077], ["H", "8j", 0.0942, 0.1279, 0.3433], ["H", "8j", 0.1118, 0.3722, 0.9169], ["H", "8j", 0.2364, 0.1272, 0.7392], ["Au", "2a", 0, 0, 0], ["C", "4i", 0.1464, 0, 0.3473], ["C", "4i", 0.1694, 0, 0.0662], ["C", "4i", 0.2046, 0, 0.792], ["C", "4i", 0.3616, 0, 0.0127], ["P", "2d", 0, 0.5, 0.5], ["F", "4i", 0.4166, 0, 0.6306], ["F", "8j", 0.075, 0.3358, 0.5993]], "relaxed_in": "r²SCAN+rVV10", "starting_structure": "a measured one from the Crystallography Open Database"}, "values": {"sites": {"Au": {"isomer_shift_mm_per_s": null, "quadrupole_splitting_mm_per_s": -10.66, "Vzz_1e21_V_per_m2": -100, "asymmetry": 0.09, "Vzz_axis": "towards a neighbouring C"}}}, "ground_state": {"method": "r²SCAN+rVV10", "program": "dft", "energy_above_hull_meV_per_atom": 154, "magnetic_order": "none"}, "notes_on_the_results": {"notes": ["The parameters are for atoms at rest. Velocities are for the γ ray of 77.3 keV. The splitting has the sign of eQVzz, for the ground level's tabulated quadrupole moment Q of +547 mb (Stone, IAEA, INDC(NDS)-0833, 2021).", "At Au the isomer shift comes out as +5.81 mm/s.", "By Löwdin's projections in the DFT code, Au's d orbitals hold 9.56 electrons, and dxy + dx²−y² − (dxz + dyz)/2 − dz² is +0.35, with z along the axis of Vzz. These counts move charge from anions to cations, so they compare only between sites with like neighbours, and to about 0.03 electron. A positive imbalance makes Vzz more positive, but uneven p orbitals, which aren't counted, often outweigh it.", "The isomer shift is against a source in Pt, from the density at the nucleus by a straight line that is fitted to the measured shifts of 12 sites. It misses those by nearly a fifth of their range, so the shift isn't given as a value.", "The remaining notes are on the crystal's structure and ground state.", "Its volume ends 5% smaller than in the measured structure from which it began. The calculation leaves out thermal and zero-point expansion."]}, "run_times": {"this_property": ["r²SCAN+rVV10 single point with electric field gradients (40 atoms, 120 k-points): 29 s on 4 vCPUs (Intel Xeon).", "r²SCAN+rVV10 single point (40 atoms, 120 k-points): 17 s on 16 vCPUs (AMD EPYC).", "Together these used 6.5 vCPU-minutes."]}}